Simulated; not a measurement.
{"formula": "Li3FeAl2O6", "space_group": "C2/m", "property": "electric field gradients and quadrupole couplings", "method": {"name": "r²SCAN+U (U = 2.5 eV on Fe)", "program": "dft", "known_error": "In our tests on 74 crystals, none a known magnet or with a U, 83 quadrupole couplings lay typically 10% from the measured ones, but small ones can be far off, and in four salts with nearly degenerate d orbitals Fe's Mössbauer splittings were mostly 1.6 to 3 times too large."}, "notes": ["The gradients are for atoms at rest. Vzz is the tensor's principal value of largest size. A coupling is the size of eQVzz/h, for the isotope's tabulated quadrupole moment Q (Stone, IAEA, INDC(NDS)-0833, 2021). A site's number counts its element's sites in the structure's order.", "The gradients are those of the magnetic state, whose order, uneven filling of the orbitals or slight distortion can give a site a gradient or an asymmetry that the structure's symmetry forbids. Where it makes a site's atoms differ, the largest is given. An NQR line leaves out the hyperfine field of that order, which would split it.", "The remaining notes are on the crystal's structure and ground state.", "In our tests on oxides, the gap in r²SCAN with a U missed measured ones by 0.5 eV on average, and was about as often too wide as too narrow.", "r²SCAN+U can choose the wrong magnetic order, or give one to a crystal that really has none."], "caution": "Some of these results are doubtful; see the notes after them.", "values": {"sites": {"Li1": {"Vzz_1e21_V_per_m2": -0.076, "asymmetry": 0.94, "isotope": "7Li", "quadrupole_coupling_size_MHz": 0.073, "highest_NQR_line_MHz": 0.042}, "Li2": {"Vzz_1e21_V_per_m2": 0.046, "asymmetry": 0.27, "isotope": "7Li", "quadrupole_coupling_size_MHz": 0.044, "highest_NQR_line_MHz": 0.022}, "Fe": {"Vzz_1e21_V_per_m2": 2.93, "asymmetry": 0.11}, "Al": {"Vzz_1e21_V_per_m2": 0.42, "asymmetry": 0.14, "Vzz_axis": "at 56° to its shortest bond (to O)", "isotope": "27Al", "quadrupole_coupling_size_MHz": 1.47, "highest_NQR_line_MHz": 0.44}, "O1": {"Vzz_1e21_V_per_m2": -1.22, "asymmetry": 0.26, "isotope": "17O", "quadrupole_coupling_size_MHz": 0.754, "highest_NQR_line_MHz": 0.223}, "O2": {"Vzz_1e21_V_per_m2": -1.43, "asymmetry": 0.21, "isotope": "17O", "quadrupole_coupling_size_MHz": 0.886, "highest_NQR_line_MHz": 0.264}}}, "structure": {"cell": {"a": 4.946, "b": 8.568, "c": 5.034, "beta": 109.13}, "sites": [["Li", "2a", 0, 0, 0], ["Li", "4g", 0, 0.3312, 0], ["Fe", "2d", 0, 0.5, 0.5], ["Al", "4h", 0, 0.1666, 0.5], ["O", "4i", 0.2245, 0, 0.7204], ["O", "8j", 0.2474, 0.3257, 0.7188]], "relaxed_in": "r²SCAN+U (U = 2.5 eV on Fe)", "starting_structure": "a calculated one from the Materials Project"}, "ground_state": {"method": "r²SCAN+U", "program": "dft", "energy_above_hull_meV_per_atom": 22, "magnetic_order": "antiferromagnetic"}, "notes_on_the_results": {"notes": ["By Löwdin's projections, Al's p orbital along the axis of Vzz holds 0.46 electrons, and the two across it 0.46 each on average. These counts move charge from anions to cations, so they compare only between sites with like neighbours, and to about 0.03 electron. In our tests an imbalance of under 0.2 electron followed the gradient poorly.", "Where the asymmetry is near 1, Vzz's sign and axis say little."]}, "run_times": {"this_property": ["r²SCAN+U single point with electric field gradients (24 atoms, 256 k-points, spin-polarised): 18 s on 16 vCPUs (Intel Xeon).", "r²SCAN+U single point (24 atoms, 256 k-points, spin-polarised): 36 s on 16 vCPUs (Intel Xeon).", "Together these used 14 vCPU-minutes."]}}